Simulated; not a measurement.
{"formula": "BeSiN2", "space_group": "Pna2_1", "property": "a calculation that gave no result", "of": {"calculation": "a search for hops corrected by DFT", "settings": {"ion": "Be", "by": "interstitial", "directions": 1}}, "method": {"name": "a search for hops corrected by DFT, for the crystal as relaxed in r²SCAN", "program": "UPET 0.3.1, and the DFT code"}, "notes": ["The remaining notes are on the crystal's structure and ground state.", "The gap in r²SCAN is typically 20 to 30% too narrow, by our tests."], "structure": {"cell": {"a": 4.971, "b": 5.741, "c": 4.673}, "sites": [["Be", "4a", 0.083, 0.1253, 0], ["Si", "4a", 0.0851, 0.6251, -0.0003], ["N", "4a", 0.0847, 0.1281, 0.3795], ["N", "4a", 0.0791, 0.6221, 0.374]], "relaxed_in": "r²SCAN", "starting_structure": "a measured one from the Crystallography Open Database"}, "ground_state": {"method": "r²SCAN", "program": "dft", "energy_above_hull_meV_per_atom": 0, "magnetic_order": "none"}, "notes_on_the_results": {"notes": ["No barrier is given for interstitial Be, since one candidate hop's saddle wasn't reached or wasn't sought, and the learned potential's rough energy halfway along it leaves open that this hop gives a lower path. The search ran in the learned potential PET-MAD, in a supercell of 64 atoms that repeats every 8.9 Å, with the crystal's lattice held. The interstitial is made by adding Be²⁺, against a uniform background charge. As the potential relaxes it in this supercell, without DFT, the interstitial can rest in several forms. Form A is at (0.22, 0.87, 0.31), with 3 N at 1.59 to 1.67 Å and 3 Si at 2.13 to 2.40 Å. Form B, which is 0.09 eV higher, is at (0.28, 0.38, 0.24), with 3 N at 1.62 to 1.74 Å and 3 Si at 2.16 to 2.28 Å. Form C, which is 0.18 eV higher, is a pair of Be atoms 1.85 Å apart that share one Be site. In r²SCAN, form B is the lowest, and form A is as low and form C is 0.04 eV higher. Energies are counted from the interstitial's lowest form, and the potential's values, in the same supercell, are in brackets. Those, and the lengths of the hops, come from structures that the potential relaxed and DFT didn't. The interstitial's hops calculated in r²SCAN are one from form B to form C, in which 2 atoms move together, by 2.12 and 1.19 Å, with its saddle at 0.17 eV (0.31); one from form B to form C, in which 2 atoms move together, by 1.41 and 0.81 Å, at 0.24 eV (0.45). For the lowest interstitial, the form that is 0.04 eV higher and the saddle at 0.24 eV, DFT's energy is that of a structure which the potential relaxed and DFT didn't. The potential's own energies, on structures that it relaxed and DFT didn't, give 0.45 eV in this supercell. Taken as they stand, DFT's give a path along c at 0.24 eV. That figure fails a check, so it may be far off, and doesn't count as a value. DFT starts each form from the potential's structure, and can relax it into another, so two forms with one energy in DFT may have become the same. In the supercell the potential has 0.45 eV for the saddle that limits its own easiest path, and on the same structures, with no atom moved, a second potential, PET-OMat, has 0.38 eV."]}, "run_times": {"this_calculation": ["The learned potential PET-MAD, relaxations and nudged elastic bands for an interstitial's hops (65 atoms, at least 20 paths, minima and saddles relaxed again with 257 atoms): 38 min on 16 vCPUs (Intel Xeon).", "The learned potential PET-MAD, finite-difference Hessian to precondition DFT's steps, 5 runs (65 atoms): 50 to 59 s each on 4 vCPUs (AMD EPYC), summing to 4.6 min.", "r²SCAN single point, 7 runs (65 atoms, 1 k-point, charged cell): 8 to 11 s each on 4 vCPUs (AMD EPYC), summing to 66 s.", "Together these used 11 vCPU-hours."]}}